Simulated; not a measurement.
{"formula": "Ba4TeSeI2", "space_group": "P2/m", "property": "phonon spectrum", "method": {"name": "harmonic phonons by finite displacements in r²SCAN+rVV10", "program": "The DFT code for the forces and phonopy 4.13 for the interpolation, with our own scripts for the force constants and sums", "known_error": "In our tests on crystals that r²SCAN makes metals without moments, the entropy at 298 K was typically 2% from the measured one and at worst 13% too low (13 crystals), the highest optical frequency at Γ, without any longitudinal shift, typically 4% and at worst 14% (14), and the zone's boundary wasn't tested."}, "notes": ["The force constants are from frozen waves at 8 distinct wavevectors, on a superlattice that is at least 9 Å across.", "The electrons are smeared by 0.15 eV, which weakens any anomaly that comes from the Fermi surface.", "On a superlattice under 10 Å across the displacements may be off by 5% or more, since it has few of the long waves on which they rest.", "The sums over the modes are given whether or not the crystal survives to each temperature, and leave out anharmonicity, thermal expansion and the electrons' part.", "The k-points can move a metal's low modes far: in our tests a denser mesh raised one by half in one metal, and made a large imaginary one real in another.", "An instability that the Fermi surface causes between the calculated wavevectors could be missed, as could a weak one to a uniform strain.", "The Debye temperature is that of a Debye spectrum with the same mean frequency, and can lie far from the usual one, which rests on the sound waves.", "The dispersion's lines are in the reciprocal axes of the conventional cell, and run from Γ up to the wave that doubles the primitive cell. A point with * is interpolated, which is least sure for the lowest branches, and can make a real mode imaginary. On a superlattice under 10 Å across, a low mode with * can be off by half or more, as one was in our test of HfVGe.", "Wavevectors q are in the reciprocal axes of the conventional cell.", "The values leave out spin–orbit coupling."], "structure": {"cell": {"a": 8.386, "b": 4.833, "c": 8.462, "beta": 109.23}, "sites": [["Ba", "2m", 0.2704, 0, 0.7788], ["Ba", "2n", 0.2543, 0.5, 0.2289], ["Te", "1a", 0, 0, 0], ["Se", "1e", 0.5, 0.5, 0], ["I", "1f", 0, 0.5, 0.5], ["I", "1g", 0.5, 0, 0.5]], "relaxed_in": "r²SCAN+rVV10", "starting_structure": "a calculated one from the Alexandria database"}, "values": {"has_imaginary_modes": false, "highest_frequency_cm-1": 134, "optical_frequencies_at_gamma_cm-1": [42, 43, 50, 74, 76, 78, 81, 85, 88, 89, 90, 91, 94, 96, 98, 122, 127, 128, 130, 134, 134], "frequencies_at_zone_boundary_cm-1": {"q = (1/2, 0, 1/2)": [24, 27, 28, 29, 39, 39, 70, 73, 76, 79, 83, 83, 87, 89, 90, 91, 94, 102, 122, 123, 129, 130, 131, 131], "q = (0, 1/2, 0)": [35, 37, 44, 45, 50, 52, 71, 73, 79, 84, 84, 85, 87, 87, 91, 95, 96, 100, 119, 121, 126, 129, 129, 130], "q = (1/2, 1/2, 1/2)": [40, 42, 42, 45, 49, 52, 74, 74, 81, 83, 83, 88, 88, 90, 91, 94, 95, 96, 120, 122, 127, 129, 130, 132], "q = (0, 0, 1/2)": [41, 41, 47, 50, 52, 56, 58, 58, 59, 62, 69, 69, 87, 89, 98, 107, 109, 116, 118, 121, 125, 128, 133, 133], "q = (1/2, 0, 0)": [44, 45, 47, 48, 55, 55, 56, 60, 61, 62, 63, 67, 87, 90, 98, 108, 108, 114, 119, 124, 126, 127, 131, 132], "q = (0, 1/2, 1/2)": [52, 55, 56, 57, 61, 61, 62, 62, 64, 65, 66, 68, 87, 88, 95, 107, 108, 110, 118, 120, 125, 127, 129, 131], "q = (1/2, 1/2, 0)": [53, 54, 56, 57, 58, 58, 59, 60, 66, 69, 69, 70, 87, 87, 96, 105, 108, 115, 116, 119, 125, 127, 130, 131]}, "dispersion_cm-1": {"(ζ, 0, 0)": {"ζ = 0": [0, 0, 0, 42, 43, 49, 74, 76, 78, 81, 85, 88, 89, 90, 91, 94, 95, 98, 122, 127, 128, 130, 134, 134], "ζ = 1/8*": [12, 12, 15, 44, 44, 50, 70, 73, 79, 81, 82, 82, 87, 88, 93, 97, 99, 101, 122, 127, 128, 130, 134, 134], "ζ = 1/4*": [24, 24, 29, 47, 47, 53, 64, 66, 74, 74, 77, 79, 84, 88, 95, 102, 104, 107, 121, 126, 128, 129, 133, 133], "ζ = 3/8*": [35, 36, 43, 51, 52, 56, 57, 59, 66, 66, 70, 71, 86, 89, 97, 106, 107, 111, 120, 124, 127, 127, 131, 133], "ζ = 1/2": [44, 45, 47, 48, 55, 55, 56, 60, 61, 62, 63, 67, 87, 90, 98, 108, 108, 114, 119, 124, 126, 127, 131, 132]}, "(0, ζ, 0)": {"ζ = 0": [0, 0, 0, 42, 43, 49, 74, 76, 78, 81, 85, 88, 89, 90, 91, 94, 95, 98, 122, 127, 128, 130, 134, 134], "ζ = 1/8*": [11, 23, 27, 47, 47, 49, 70, 71, 77, 77, 78, 83, 87, 91, 92, 94, 103, 105, 121, 126, 128, 129, 133, 134], "ζ = 1/4*": [21, 44, 46, 51, 57, 58, 62, 62, 64, 64, 78, 83, 89, 92, 93, 94, 109, 110, 119, 123, 125, 128, 132, 132], "ζ = 3/8*": [30, 42, 50, 50, 53, 55, 63, 67, 73, 74, 80, 83, 88, 91, 92, 92, 105, 106, 119, 120, 125, 128, 130, 131], "ζ = 1/2": [35, 37, 44, 45, 50, 52, 71, 73, 79, 84, 84, 85, 87, 87, 91, 95, 96, 100, 119, 121, 126, 129, 129, 130]}, "(0, 0, ζ)": {"ζ = 0": [0, 0, 0, 42, 43, 49, 74, 76, 78, 81, 85, 88, 89, 90, 91, 94, 95, 98, 122, 127, 128, 130, 134, 134], "ζ = 1/8*": [12, 12, 14, 44, 44, 50, 70, 72, 80, 81, 81, 82, 86, 89, 93, 97, 97, 103, 122, 127, 128, 130, 134, 134], "ζ = 1/4*": [23, 24, 27, 47, 48, 52, 64, 66, 74, 75, 76, 81, 84, 87, 95, 102, 103, 108, 121, 125, 127, 129, 134, 134], "ζ = 3/8*": [34, 34, 40, 52, 53, 55, 57, 58, 66, 68, 71, 73, 86, 88, 97, 105, 107, 112, 119, 123, 126, 128, 133, 133], "ζ = 1/2": [41, 41, 47, 50, 52, 56, 58, 58, 59, 62, 69, 69, 87, 89, 98, 107, 109, 116, 118, 121, 125, 128, 133, 133]}}, "density_of_states": {"bin_width_cm-1": 10, "percent_of_modes": [0, 1, 2, 4, 10, 10, 9, 9, 12, 9, 7, 5, 14, 7]}, "mean_frequency_cm-1": 85, "mean_frequency_by_element_cm-1": {"Ba": 80, "Te": 96, "Se": 112, "I": 75}, "debye_temperature_of_the_mean_frequency_K": 163, "widest_gap_cm-1": 0, "zero_point_energy_meV_per_atom": 15.8, "vibrational_free_energy_meV_per_atom": {"50 K": 14, "100 K": 5, "200 K": -29, "298 K": -74, "600 K": -259, "1000 K": -564}, "vibrational_entropy_J_per_K_mol_atoms": {"50 K": 10.4, "100 K": 23.6, "200 K": 39.7, "298 K": 49.4, "600 K": 66.7, "1000 K": 79.4}, "isochoric_heat_capacity_J_per_K_mol_atoms": {"50 K": 15.5, "100 K": 21.8, "200 K": 24.1, "298 K": 24.6, "600 K": 24.8, "1000 K": 24.9}, "isochoric_specific_heat_at_298_K_J_per_g_K": 0.195, "mean_on_site_force_constant_N_per_m": {"Ba": 59, "Te": 78, "Se": 63, "I": 47}, "rms_displacement_along_one_axis_at_298_K_Å": {"Ba": 0.121, "Te": 0.116, "Se": 0.12, "I": 0.128}, "rms_displacement_along_one_axis_at_0_K_Å": {"Ba": 0.043, "Te": 0.041, "Se": 0.047, "I": 0.045}, "rms_displacement_by_axis_at_298_K_Å": {"Ba": {"a": 0.123, "b": 0.12, "c": 0.124}, "Te": {"a": 0.112, "b": 0.11, "c": 0.126}, "Se": {"a": 0.117, "b": 0.113, "c": 0.128}, "I": {"a": 0.135, "b": 0.13, "c": 0.122}}}, "ground_state": {"method": "r²SCAN+rVV10", "program": "dft", "energy_above_hull_meV_per_atom": 6, "magnetic_order": "none"}, "notes_on_the_results": {"notes": ["The zone's boundary is listed only where a wave doubles the cell. The softest mode there has 47% of its kinetic energy on Ba, 28% on I and 25% on Te.", "The spectrum has no gap wider than 6 cm⁻¹."]}, "run_times": {"this_property": ["r²SCAN+rVV10 single point, 77 runs: from 17 s (8 atoms, 288 k-points) to 3.0 min (16 atoms, 144 k-points) on 16 vCPUs, summing to 1.7 h.", "phonopy, phonon spectrum and thermal properties from given force constants (8 atoms): 2 s on 4 vCPUs (Intel Xeon).", "phonopy, phonon density of states from given force constants (8 atoms): 2 s on 4 vCPUs (Intel Xeon).", "phonopy, phonon dispersion from given force constants (8 atoms): 2 s on 4 vCPUs (Intel Xeon).", "Together these used 27 vCPU-hours."]}}